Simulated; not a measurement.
{"formula": "Ti13Te24", "space_group": "P-1", "property": "electric field gradients and quadrupole couplings", "method": {"name": "r²SCAN+rVV10", "program": "dft", "known_error": "In our tests on 74 crystals, 83 quadrupole couplings of various elements lay typically 10% from the measured ones, and within 25% four times in five, though small ones can be far off."}, "notes": ["The gradients are for atoms at rest. Vzz is the tensor's principal value of largest size. A coupling is the size of eQVzz/h, for the isotope's tabulated quadrupole moment Q (Stone, IAEA, INDC(NDS)-0833, 2021). A site's number counts its element's sites in the structure's order.", "Spin–orbit coupling is left out, which can move the gradients at and beside Te. In our tests it moved some heavy elements' by next to nothing, and Bi's in Bi₂Se₃ by over half."], "caution": "Some of these results are doubtful; see the notes after them.", "values": {"sites": {"Ti1": {"Vzz_1e21_V_per_m2": -4.11, "asymmetry": 0.06, "Vzz_axis": "at 56° to its shortest bond (to Te)", "isotope": "49Ti", "quadrupole_coupling_size_MHz": 24.5, "highest_NQR_line_MHz": 5.26}, "Ti2": {"Vzz_1e21_V_per_m2": -2.99, "asymmetry": 0.66, "Vzz_axis": "at 43° to its shortest bond (to Te)", "isotope": "49Ti", "quadrupole_coupling_size_MHz": 17.9, "highest_NQR_line_MHz": 3.65}, "Ti3": {"Vzz_1e21_V_per_m2": -2.89, "asymmetry": 0.6, "Vzz_axis": "at 41° to its shortest bond (to Te)", "isotope": "49Ti", "quadrupole_coupling_size_MHz": 17.3, "highest_NQR_line_MHz": 3.56}, "Ti4": {"Vzz_1e21_V_per_m2": -2.81, "asymmetry": 0.35, "Vzz_axis": "at 61° to its shortest bond (to Te)", "isotope": "49Ti", "quadrupole_coupling_size_MHz": 16.8, "highest_NQR_line_MHz": 3.55}, "Ti5": {"Vzz_1e21_V_per_m2": -4.56, "asymmetry": 0.04, "Vzz_axis": "towards a neighbouring Ti", "isotope": "49Ti", "quadrupole_coupling_size_MHz": 27.2, "highest_NQR_line_MHz": 5.84}, "Ti6": {"Vzz_1e21_V_per_m2": -2.75, "asymmetry": 0.4, "Vzz_axis": "at 62° to its shortest bond (to Te)", "isotope": "49Ti", "quadrupole_coupling_size_MHz": 16.4, "highest_NQR_line_MHz": 3.46}, "Ti7": {"Vzz_1e21_V_per_m2": -2.8, "asymmetry": 0.36, "Vzz_axis": "at 63° to its shortest bond (to Te)", "isotope": "49Ti", "quadrupole_coupling_size_MHz": 16.7, "highest_NQR_line_MHz": 3.53}, "Ti8": {"Vzz_1e21_V_per_m2": -2.66, "asymmetry": 0.38, "Vzz_axis": "at 63° to its shortest bond (to Te)", "isotope": "49Ti", "quadrupole_coupling_size_MHz": 15.9, "highest_NQR_line_MHz": 3.35}, "Te1": {"Vzz_1e21_V_per_m2": -6.57, "asymmetry": 0.1}, "Te2": {"Vzz_1e21_V_per_m2": -6.24, "asymmetry": 0.27}, "Te3": {"Vzz_1e21_V_per_m2": 2.53, "asymmetry": 0.99}, "Te4": {"Vzz_1e21_V_per_m2": 2.92, "asymmetry": 0.86}, "Te5": {"Vzz_1e21_V_per_m2": -7.15, "asymmetry": 0.53}, "Te6": {"Vzz_1e21_V_per_m2": -3.42, "asymmetry": 0.52}, "Te7": {"Vzz_1e21_V_per_m2": -8.75, "asymmetry": 0.11}, "Te8": {"Vzz_1e21_V_per_m2": -8.15, "asymmetry": 0.05}, "Te9": {"Vzz_1e21_V_per_m2": -6.51, "asymmetry": 0.44}, "Te10": {"Vzz_1e21_V_per_m2": -6.25, "asymmetry": 0.31}, "Te11": {"Vzz_1e21_V_per_m2": -6.59, "asymmetry": 0.14}, "Te12": {"Vzz_1e21_V_per_m2": -8.19, "asymmetry": 0.14}}}, "structure": {"cell": {"a": 10.04, "b": 10.041, "c": 11.442, "alpha": 67.71, "beta": 67.64, "gamma": 82.22}, "sites": [["Ti", "1a", 0, 0, 0], ["Ti", "1c", 0, 0.5, 0], ["Ti", "1d", 0.5, 0, 0], ["Ti", "2i", 0.0015, 0.4997, 0.6616], ["Ti", "2i", 0.2382, 0.2391, 0.8402], ["Ti", "2i", 0.2444, 0.2572, 0.1692], ["Ti", "2i", 0.2455, 0.2537, 0.4983], ["Ti", "2i", 0.4933, 0.0053, 0.3325], ["Te", "2i", 0.0485, 0.7085, 0.7465], ["Te", "2i", 0.0499, 0.7129, 0.4131], ["Te", "2i", 0.0577, 0.7093, 0.0784], ["Te", "2i", 0.2034, 0.0319, 0.0956], ["Te", "2i", 0.2017, 0.039, 0.4192], ["Te", "2i", 0.2047, 0.0297, 0.7485], ["Te", "2i", 0.2937, 0.4571, 0.5855], ["Te", "2i", 0.2939, 0.4569, 0.9128], ["Te", "2i", 0.2957, 0.4638, 0.2486], ["Te", "2i", 0.4591, 0.7864, 0.9194], ["Te", "2i", 0.4603, 0.7882, 0.5813], ["Te", "2i", 0.4626, 0.7889, 0.2505]], "relaxed_in": "r²SCAN+rVV10", "starting_structure": "a guess, made by putting other elements into another crystal's structure, and relaxing or resizing it with learned potentials"}, "ground_state": {"method": "r²SCAN+rVV10", "program": "dft", "energy_above_hull_meV_per_atom": 5, "magnetic_order": "none"}, "notes_on_the_results": {"notes": ["At Te1, Te2, Te3, Te4, Te5, Te6, Te7, Te8, Te9, Te10, Te11 and Te12, a coarser mesh of k-points may change the gradient by up to a quarter, or by 0.04 × 10²¹ V/m² where it is small.", "Where the asymmetry is near 1, Vzz's sign and axis say little."]}, "run_times": {"this_property": ["r²SCAN+rVV10 single point with electric field gradients, 2 runs (37 atoms): 93 s (4×4×4 k-mesh) and 2.0 min (100 k-points) on 16 vCPUs (AMD EPYC)."]}}